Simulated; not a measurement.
{"formula": "Bi3Te2S", "space_group": "P-3m1", "property": "electron–phonon coupling and superconductivity", "method": {"name": "An attempt at harmonic phonons and their coupling to the electrons by linear response in r²SCAN, without spin–orbit coupling", "program": "dft", "known_error": "In our tests on 39 superconductors it gave 0.3 to 5.5 times the measured transition temperature, and typically 1.3 times, on 20 its λ was typically 1.5 times the value inferred from experiment, and a few metals that hardly superconduct, or don't, got transitions of up to 12 K."}, "notes": ["The run wasn't on the structure given, but on the one to which it relaxes again in r²SCAN without dispersion forces.", "The remaining notes are on the crystal's structure and ground state.", "The ground state's two gaps alone don't show whether spin–orbit coupling has inverted the bands."], "caution": "Some of these results are doubtful; see the notes after them.", "values": {"electron_phonon_coupling_lambda": null, "superconducting_temperature_K": null}, "structure": {"cell": {"a": 4.317, "c": 24.045}, "sites": [["Bi", "2c", 0, 0, 0.1038], ["Bi", "2d", "1/3", "2/3", 0.2764], ["Bi", "2d", "1/3", "2/3", 0.5354], ["Te", "2c", 0, 0, 0.3502], ["Te", "2d", "1/3", "2/3", 0.8092], ["S", "2d", "1/3", "2/3", 0.0529]], "relaxed_in": "r²SCAN+rVV10", "starting_structure": "a calculated one from the Materials Project"}, "ground_state": {"method": "r²SCAN+rVV10", "program": "dft", "energy_above_hull_meV_per_atom": 53, "magnetic_order": "none"}, "notes_on_the_results": {"notes": ["With spin–orbit coupling the ground state has a gap, so the real crystal may be no metal, though it's calculated as one here.", "No value is given. On its mesh of k-points, and without spin–orbit coupling, r²SCAN gives it a gap of about 0.1 eV, so the linear response wasn't started. The crystal may be a semiconductor, or a semimetal whose small pockets that mesh misses.", "The remaining notes are on the crystal's structure and ground state.", "Another structure of this formula, one built by analogy with a form of Bi₃Te₂Se, in space group P-3m1 too but with its atoms arranged differently, lies 48 meV per atom below the crystal.", "The ground state's bands, in r²SCAN+rVV10, touch or overlap only slightly, and that functional can close a real gap."]}, "run_times": {"this_property": ["r²SCAN single point (12 atoms, 27 k-points): 10 s on 4 vCPUs (AMD EPYC).", "r²SCAN relaxation, 2 runs (12 atoms): 14 s (144 k-points, 7 steps) and 15 s (98 k-points, 8 steps) on 16 vCPUs (AMD EPYC).", "Together these used 8.4 vCPU-minutes."]}}